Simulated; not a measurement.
{"material": "Rh(001) on AlF₃(11−20) (rhombohedral trifluoride structure)", "family": "metal films on oxides and halides", "design": {"metal": "Rh(001)", "substrate": "AlF3(11-20)"}, "interface": "Rh(001) on AlF₃(11−20) (rhombohedral trifluoride structure)", "metal_structure": "fcc", "model": "A clean film on a clean face, at 0 K. It is strained to a common cell with at least six of its atoms to a layer, and never to a smaller one or a multiple of that, even where the two lattices match, so it usually meets the face at many different sites. The work of adhesion is the work to part them, or twice the metal's surface energy if that is less. The contact angle follows from it by the Young–Dupré equation.", "method": "r²SCAN+rVV10 with PAW at 450 eV, in the DFT code. The learned potential PET-MAD searched for the face's reconstruction and the film's placing, and DFT relaxed the lowest that it found, with the ceramic's lower half held and the film's outer layers rigid. There is no dipole correction. Each material's crystal and surface energy, and an insulator's band edges, were calculated once beforehand, and aren't among this design's timed runs.", "check_against_measurements": {"summary": "The work of adhesion was compared with published wetting, mostly read at second hand (Harding 1970, Ogino 1973, Li 1992, Gladkikh 2015, and others). Nearly all is of liquid drops, whose works were divided by 0.78, the median ratio of the liquids' measured tensions to the calculated surface energies. On 46 pairs, changes were 0.73 J/m² off, against 0.84 for predicting none, but changes of substrate alone were no better than predicting none, and Fe, Co and Ni on silica came out about 1 J/m² too low. So the least change is supported only for a change of metal. A single contact angle, fitted to all pairs, does better, at 0.60. Pairs that reacted in the laboratory were left out, though some are allowed here, such as Ti on MgO. The angle was not scored, and the height and the barrier are unchecked. Three pairs that were found later, on Y₂O₃ and BaTiO₃, were missed by 0.4 to 0.6 J/m², and leave those figures nearly as they are. Only 16 of the listed crystals were compared, so the rest are unchecked, as are films of Sb, Bi and compounds.", "properties": {"work of adhesion": {"bar": "missed, with an error in a change of 0.73 J/m² where at most 0.45 was allowed, and 73% of signs right where 80% were needed", "least_change_taken_as_resolved": "0.8 J/m²"}}, "failed": {"a work of adhesion's change between two substrates": "an error in a change of 0.68 J/m², against a bar of 0.45 and 0.60 for predicting no change"}}, "known_limit": "The work to part is the strained film's, while the metal's surface energy is the unstrained one. The contact angle, the cap on the work of adhesion and any interface energy therefore mix the two, and may be biased where the strain changes the film's area by over 5%, as it does in this cell. The size of that bias wasn't calculated.", "work_of_adhesion_J_per_m2": 0.49, "work_to_part_J_per_m2": 0.49, "work_to_part_before_sides_relax_J_per_m2": 0.89, "work_to_part_by_PET_MAD_J_per_m2": 0.17, "given_back_as_sides_relax_J_per_m2": {"film": 0.04, "ceramic": 0.36}, "contact_angle_degrees": 147, "metal_surface_energy_J_per_m2": 3.08, "ceramic_surface_energy_mean_of_both_faces_J_per_m2": 1.27, "first_layer_above_highest_ceramic_atom_angstrom": 1.93, "first_layer_to_nearest_ceramic_atom": {"Rh–F": {"least_angstrom": 2.16, "mean_angstrom": 2.48, "film_atoms": 9, "film_atoms_near_the_least": 5, "near_means_within_angstrom": 0.35}, "Rh–Al": {"least_angstrom": 3.09, "mean_angstrom": 3.35, "film_atoms": 9, "film_atoms_near_the_least": 5, "near_means_within_angstrom": 0.35}}, "in_the_top_angstrom_of_a_cell_of_the_bare_face": "3 F", "area_angstrom2": 69.3, "film_principal_strains": [0.0363, 0.0349], "angle_as_laid_between_film_shortest_in_plane_bond_and_face_shortest_repeat_degrees": 33.7, "k_mesh": [3, 3, 1], "electron_barrier_with_HSE06_edges_eV": 3.34, "ceramic_HSE06_gap_on_its_mesh_eV": 10.71, "barrier_range_over_the_middle_atoms_eV": 0.35, "barrier_definition": "The bulk's HSE06 conduction edge, lined up on the electrostatic potential at the slab's middle atoms, less the slab's r²SCAN+rVV10 Fermi level. The range is the span of those atoms' line-ups. That span is between single sites of a thin, relaxed slab, and isn't the mean's error. In 173 test designs the innermost atoms alone moved the mean by at most about 0.25 eV.", "bulk_HSE06_and_r2SCAN_edges_seconds_on_16_CPUs": 45, "crystals": ["AlF₃ is indexed in R-3c, with a = 4.802 Å, c = 12.491 Å, as DFT relaxed it. It started from the Crystallography Open Database's entry 1000467, which PET-MAD relaxed first."], "structure_relaxed_by_PET_MAD": {"cell_angstrom": [[-6.65, 4.994, 0.0], [-7.217, -4.994, 0.0], [0.0, 0.0, 28.705]], "elements": ["F", "F", "F", "F", "F", "F", "Al", "Al", "Al", "Al", "F", "F", "F", "F", "F", "F", "F", "F", "F", "F", "F", "F", "Al", "Al", "Al", "Al", "F", "F", "F", "F", "F", "F", "F", "F", "F", "F", "F", "F", "Al", "Al", "Al", "Al", "F", "F", "F", "F", "F", "F", "F", "F", "F", "F", "F", "F", "Al", "Al", "Al", "Al", "F", "F", "F", "F", "F", "F", "Rh", "Rh", "Rh", "Rh", "Rh", "Rh", "Rh", "Rh", "Rh", "Rh", "Rh", "Rh", "Rh", "Rh", "Rh", "Rh", "Rh", "Rh", "Rh", "Rh", "Rh", "Rh", "Rh", "Rh", "Rh", "Rh", "Rh", "Rh", "Rh", "Rh", "Rh", "Rh", "Rh", "Rh", "Rh", "Rh"], "positions_angstrom": [[-3.936, 0.872, 5.5], [-10.87, 0.872, 5.5], [-6.182, 4.122, 5.5], [-6.466, -0.872, 5.5], [-1.734, 0.0, 6.392], [-8.668, 0.0, 6.392], [-6.637, 4.937, 6.85], [-6.921, -0.057, 6.85], [-3.481, 0.057, 6.85], [-10.415, 0.057, 6.85], [-5.201, -0.0, 7.476], [-12.135, -0.0, 7.476], [-7.426, -3.464, 7.646], [-7.142, 1.531, 7.646], [-10.193, -1.53, 7.646], [-3.259, -1.53, 7.646], [-7.367, -1.031, 8.249], [-7.084, 3.963, 8.249], [-3.035, 1.031, 8.248], [-9.968, 1.031, 8.248], [-5.059, 2.497, 8.707], [-5.343, -2.497, 8.707], [-10.549, -2.469, 9.167], [-3.616, -2.469, 9.167], [-7.069, -2.525, 9.167], [-6.786, 2.47, 9.167], [-8.809, -2.497, 9.636], [-8.526, 2.497, 9.636], [-6.526, 0.996, 10.129], [-6.81, -3.998, 10.129], [-10.808, -0.996, 10.129], [-3.874, -0.996, 10.129], [-3.719, 1.54, 10.665], [-10.651, 1.54, 10.666], [-6.403, 3.452, 10.667], [-6.683, -1.54, 10.664], [-1.735, -0.004, 11.12], [-8.661, 0.012, 11.126], [-6.641, 4.971, 11.548], [-6.921, -0.03, 11.557], [-3.474, 0.028, 11.554], [-10.408, 0.024, 11.549], [-5.197, -0.005, 12.06], [-12.134, -0.003, 12.054], [-7.532, -3.514, 12.485], [-7.219, 1.462, 12.528], [-10.076, -1.478, 12.488], [-3.159, -1.468, 12.515], [-7.284, -0.958, 13.137], [-7.008, 4.066, 13.131], [-3.111, 0.952, 13.133], [-10.045, 0.932, 13.126], [-5.049, 2.496, 13.289], [-5.34, -2.496, 13.295], [-10.536, -2.436, 13.872], [-3.61, -2.472, 13.872], [-7.069, -2.565, 13.873], [-6.777, 2.482, 13.875], [-8.804, -2.505, 14.414], [-8.52, 2.477, 14.394], [-10.996, -1.511, 15.185], [-4.082, -1.682, 15.266], [-6.282, 1.784, 15.309], [-6.609, -3.51, 15.172], [-9.322, 1.249, 17.763], [-11.569, 2.919, 17.722], [-13.243, 0.68, 17.712], [-14.907, -1.508, 17.762], [-13.796, 4.572, 17.759], [-15.44, 2.365, 17.758], [-17.079, 0.164, 17.75], [-10.985, -0.945, 17.709], [-19.305, 1.804, 17.718], [-7.39, 1.54, 19.492], [-9.626, 3.195, 19.492], [-11.285, 0.969, 19.478], [-12.947, -1.228, 19.477], [-11.831, 4.865, 19.481], [-13.478, 2.642, 19.486], [-15.162, 0.428, 19.5], [-15.724, 4.3, 19.501], [-17.407, 2.088, 19.484], [-9.34, 1.256, 21.311], [-11.557, 2.921, 21.311], [-13.224, 0.701, 21.311], [-14.891, -1.518, 21.311], [-13.774, 4.586, 21.311], [-15.44, 2.366, 21.311], [-17.107, 0.146, 21.311], [-11.007, -0.963, 21.311], [-19.324, 1.811, 21.311], [-7.398, 1.534, 23.205], [-9.615, 3.198, 23.205], [-11.282, 0.979, 23.205], [-12.949, -1.241, 23.205], [-11.832, 4.863, 23.205], [-13.499, 2.643, 23.205], [-15.166, 0.424, 23.205], [-15.715, 4.308, 23.205], [-17.382, 2.088, 23.205]]}, "structure_relaxed_by_DFT": {"cell_angstrom": [[-6.65, 4.994, 0.0], [-7.217, -4.994, 0.0], [0.0, 0.0, 28.705]], "elements": ["F", "F", "F", "F", "F", "F", "Al", "Al", "Al", "Al", "F", "F", "F", "F", "F", "F", "F", "F", "F", "F", "F", "F", "Al", "Al", "Al", "Al", "F", "F", "F", "F", "F", "F", "F", "F", "F", "F", "F", "F", "Al", "Al", "Al", "Al", "F", "F", "F", "F", "F", "F", "F", "F", "F", "F", "F", "F", "Al", "Al", "Al", "Al", "F", "F", "F", "F", "F", "F", "Rh", "Rh", "Rh", "Rh", "Rh", "Rh", "Rh", "Rh", "Rh", "Rh", "Rh", "Rh", "Rh", "Rh", "Rh", "Rh", "Rh", "Rh", "Rh", "Rh", "Rh", "Rh", "Rh", "Rh", "Rh", "Rh", "Rh", "Rh", "Rh", "Rh", "Rh", "Rh", "Rh", "Rh", "Rh", "Rh"], "positions_angstrom": [[-3.936, 0.872, 5.5], [-10.87, 0.872, 5.5], [-6.182, 4.122, 5.5], [-6.466, -0.872, 5.5], [-1.734, 0.0, 6.392], [-8.668, 0.0, 6.392], [-6.637, 4.937, 6.85], [-6.921, -0.057, 6.85], [-3.481, 0.057, 6.85], [-10.415, 0.057, 6.85], [-5.201, -0.0, 7.476], [-12.135, -0.0, 7.476], [-7.426, -3.464, 7.646], [-7.142, 1.531, 7.646], [-10.193, -1.53, 7.646], [-3.259, -1.53, 7.646], [-7.367, -1.031, 8.249], [-7.084, 3.963, 8.249], [-3.035, 1.031, 8.248], [-9.968, 1.031, 8.248], [-5.059, 2.497, 8.707], [-5.343, -2.497, 8.707], [-10.549, -2.469, 9.167], [-3.616, -2.469, 9.167], [-7.069, -2.525, 9.167], [-6.786, 2.47, 9.167], [-8.809, -2.497, 9.636], [-8.526, 2.497, 9.636], [-6.526, 0.996, 10.129], [-6.81, -3.998, 10.129], [-10.808, -0.996, 10.129], [-3.874, -0.996, 10.129], [-3.713, 1.501, 10.626], [-10.667, 1.527, 10.623], [-6.392, 3.474, 10.626], [-6.69, -1.507, 10.627], [-1.732, -0.025, 11.129], [-8.669, 0.035, 11.114], [-6.647, 4.957, 11.595], [-6.934, -0.014, 11.588], [-3.471, 0.001, 11.59], [-10.404, 0.052, 11.586], [-5.204, -0.005, 12.049], [-12.132, -0.003, 12.053], [-7.49, -3.469, 12.43], [-7.198, 1.495, 12.504], [-10.104, -1.516, 12.399], [-3.211, -1.509, 12.509], [-7.316, -1.004, 13.072], [-6.989, 3.955, 13.082], [-3.1, 1.004, 13.063], [-10.07, 1.037, 13.082], [-5.057, 2.445, 13.54], [-5.35, -2.436, 13.585], [-10.537, -2.403, 13.853], [-3.612, -2.396, 14.035], [-7.089, -2.575, 13.918], [-6.793, 2.389, 14.001], [-8.828, -2.508, 14.361], [-8.521, 2.483, 14.416], [-10.801, -0.949, 14.71], [-3.829, -0.896, 14.885], [-6.51, 0.94, 14.906], [-6.847, -4.057, 14.736], [-9.43, 1.263, 16.85], [-11.587, 2.839, 16.812], [-13.206, 0.682, 16.862], [-14.797, -1.481, 16.861], [-13.811, 4.462, 16.779], [-15.44, 2.382, 16.904], [-17.051, 0.278, 16.792], [-11.016, -0.928, 16.867], [-19.272, 1.923, 16.807], [-7.401, 1.534, 18.551], [-9.61, 3.222, 18.559], [-11.289, 1.008, 18.635], [-12.941, -1.23, 18.634], [-11.833, 4.877, 18.556], [-13.485, 2.695, 18.624], [-15.181, 0.442, 18.626], [-15.701, 4.325, 18.622], [-17.411, 2.067, 18.618], [-9.34, 1.272, 20.436], [-11.557, 2.937, 20.436], [-13.224, 0.717, 20.436], [-14.891, -1.502, 20.436], [-13.774, 4.602, 20.436], [-15.44, 2.382, 20.436], [-17.107, 0.162, 20.436], [-11.007, -0.947, 20.436], [-19.324, 1.827, 20.436], [-7.398, 1.55, 22.33], [-9.615, 3.214, 22.33], [-11.282, 0.995, 22.33], [-12.949, -1.225, 22.33], [-11.832, 4.879, 22.33], [-13.499, 2.66, 22.33], [-15.166, 0.44, 22.33], [-15.715, 4.324, 22.33], [-17.382, 2.105, 22.33]]}, "run_times": ["search of a film's placings with PET-MAD (100 atoms): 37 s on 16 vCPUs (Intel Xeon).", "r²SCAN+rVV10 relaxation of a slab, 5 runs (36 to 100 atoms): 18 to 760 s each on 16 vCPUs (AMD EPYC, Intel Xeon).", "r²SCAN+rVV10 levels of a slab (100 atoms): 49 s on 16 vCPUs (AMD EPYC)."]}